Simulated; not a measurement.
{"step": "Ir(C2H4)2(Cp)* → Ir(C2H4)2* + (Cp)*", "covered_by": "O*, 8 in the cell, or 5.0 a nm²", "abbreviations": {"Cp": "cyclopentadienyl, C5H5"}, "face": "Ir(111)", "about": "Part of a network of reactions for the thermal atomic layer deposition of Ir on itself. The slab was cut from the crystal at rev-vdW-DF2's lattice (a = 3.859 Å), and is 11.1 Å thick, with its lowest 67% of atoms held. In rev-vdW-DF2's tests of this slab with Cl, CO and an adatom, a finer k-mesh than the energies' moved an energy of adsorption by up to 0.02 eV (1.0%), a wider cell (where the site was the same) by 0.05 eV (2.3%), and more held layers by 0.06 eV (2.9%), where the percentages are of those energies' mean size.", "method": "Plane-wave PAW DFT in our DFT code. rev-vdW-DF2 made the structures and vibrations, from starts that learned potentials proposed, and r²SCAN+rVV10, optB88-vdW and RPBE are single points on those structures. optB88-vdW is close kin to rev-vdW-DF2, so their agreement shows little. RPBE has no dispersion, so it binds large fragments too weakly, to the slab and to each other. A star marks what is adsorbed. Energies are electronic, with no zero-point energy unless they say so. PET-MAD ran with D3 dispersion. The slab is Ir150, with its lowest 100 atoms held, in a cell of 1.61 nm² by 32.5 Å, with a dipole correction. Its k-mesh is 2×2 shifted for structures and 3×3 shifted for energies, which are extrapolated from a Gaussian smearing of 0.2 eV. Each energy had a search for lower electronic states. rev-vdW-DF2's also tested for a magnet, and the other methods have spin only where it found one. In a bond or a structure the slab's atoms are marked (s) and the layer's (l), and z is from the slab's highest atom under the layer alone. Atoms count as bonded within 1.22 times the sum of their covalent radii plus 0.1 Å, and hollows of different stacking aren't told apart. Wavenumbers are with the slab held still, so by the reduced mass the stretch of a bond to one of its atoms is too low, by up to about half where that atom is much the lighter. The layer is held still too, so the stretch of a heavy atom's bond to one of its light atoms can be several times too low. The layer's copies are spectators, and whatever the equation names is added to them. Every structure has that same count, which stay whole on the slab but are arranged anew, and its energy is taken against the layer alone, as its own search arranged it, which needn't be the lowest way. What is added can squeeze the spectators into the rest of a small cell, which can cost more than on a wide face at this coverage. Only a metal atom that is added, bare or in a complex, may bond to spectators, and not if one of its ligands is their like. Any other bond to one counts as another species, and so as another step. Whether such a layer would form, or last at a process's temperature, isn't tested here. Each reactant and product is at its lowest found, in a cell of its own with the whole layer. But Ir(C2H4)2(Cp)* was sought by landing the free molecule, so a lower form may lie behind a barrier. A path may pass through such a form, and the values still count from the given one.", "the_layer_alone_in_rev-vdW-DF2": {"copies_by_their_bonds": {"O to 3 Ir": 8}}, "search": "The learned potential PET-MAD began 32 scans, tried tops in 192 further arrangements of the spectators, and refined the lowest. DFT tried 2 of its lowest paths, and a lower one may exist. Moves between sites, of the spectators too, are taken to be faster than the step.", "known_errors": ["Against 15 barriers of small molecules on Ru, Rh, Ir and NiAl, derived from measurements (three are those of functionals that match molecular beams, one of them RPBE), the mean absolute error was 0.41 eV (46% of the mean size) in rev-vdW-DF2, 0.50 (55%) in r²SCAN+rVV10, 0.35 (39%) in optB88-vdW and 0.16 (18%) in RPBE. On average rev-vdW-DF2 put the 7 from the gas 0.56 eV (77%) too low, the 5 splittings on the surface 0.29 eV (31%) too low and the 3 recombinations 0.28 eV (22%) too high. In rev-vdW-DF2, 29 differences between them of over 0.2 eV (0.87 on average) were 58% off, and 86% had the right sign. So rev-vdW-DF2 missed our pass mark (0.2 eV and 25%, with differences under 50% off and 85% right in sign). RPBE met it. Trends between faces are barely tested. No measured case had a halogen, a precursor or a large ligand, or was on Mo or a silicide.", "In all 26 whole reactions that were checked against tabulated enthalpies (of metal halides, carbonyls and RuO₄), all four methods put the way from the gaseous precursor to the film too far uphill, by a mean 1.6 to 1.9 eV a molecule (47% to 57% of the mean size). Their spread doesn't show this error, and how it's shared among the steps is unknown.", "That check is of clean faces. Among spectators only two values were checked, water's binding among O on Ru and CO's barrier to burning among O on Rh (with 0.44 of a layer, against the measured 0.5), and the mean absolute error was 0.18 eV (20% of the mean size) in rev-vdW-DF2, 0.33 (37%) in r²SCAN+rVV10, 0.18 (21%) in optB88-vdW and 0.27 (30%) in RPBE. These are too few for a pass.", "A lower arrangement may exist. A fragment that is no step's reactant has seldom had such a start.", "Of 161 random states and tops on covered faces, a search twice as long from another seed found one lower by over 0.1 eV for 29 (18%), by 1.12 eV at most, and only a higher one for 25. It found one for 1 of the 2 that had none.", "In 14 random cases with no spin in the narrower cells, VASP's r²SCAN+rVV10 gave the saddles' heights over their two ends within 0.008 eV of this program's on average (1.0% of their mean size), and 0.04 eV at worst."], "outcome": "The top is a saddle that was converged on DFT's forces, with a negative curvature along its mode. DFT relaxations from its two sides gave the structures before and after it. Those could stop at 0.05 eV/Å, so either may be a shelf and no true minimum. The saddle's mode hardly changes the reacting Ir–C distance, so it's mainly another motion, such as a turn, a slide or an approach to the slab.", "top_above_the_reactants_eV": {"covered": {"r²SCAN+rVV10": 0.99, "optB88-vdW": 1.09, "RPBE": 1.75}}, "top_above_the_free_molecule_eV": {"covered": {"r²SCAN+rVV10": -0.4, "optB88-vdW": -0.11, "RPBE": 2.01, "signs": "differ, but only by RPBE's"}}, "rates": {"about": "By transition-state theory, at kT/h over the highest in free energy of the top and the two sides, with no tunnelling, diffusion or count of equivalent paths. Where two fragments meet, a constant is per site, and is to be multiplied by both coverages. The adsorbate's atoms vibrate harmonically on a rigid slab, with imaginary modes and those under 50 cm⁻¹ raised to that, which understates the entropy of what is loosely bound. They leave out the layer's own vibrations and the entropy of its arrangements. The products apart have no energy here, so no rise to them is counted.", "°C": [200, 300, 400], "forward": {"rev-vdW-DF2_zero_point_change_to_the_top_eV": -0.09, "rev-vdW-DF2_prefactor_over_the_top_at_300_°C_per_s": "5.9e+11", "log10_rate_constant_per_s": {"rev-vdW-DF2": [1.5, 3.3, 4.5], "r²SCAN+rVV10": [2.2, 3.8, 5.0], "optB88-vdW": [1.1, 2.9, 4.3], "RPBE": [-5.9, -2.8, -0.7], "range": [8.1, 6.6, 5.7], "range_without_RPBE": [1.1, 0.9, 0.7]}}, "from_the_gas": {"about": "Of an ideal gas that is trapped at every collision, and then either leaves or takes this step, on 15 sites a nm². It assumes a free way to where the path begins, which may be a ready hole in the layer, so the real chance may be orders of magnitude lower.", "collisions_per_site_and_s_at_10_Pa": [4600.0, 4100.0, 3800.0], "log10_chance_per_collision_if_the_way_in_is_free": {"rev-vdW-DF2": [-5.5, -5.5, -5.5], "r²SCAN+rVV10": [-1.6, -2.3, -2.8], "optB88-vdW": [-4.7, -4.9, -5.0], "RPBE": [-27.3, -23.5, -20.8], "range": [25.7, 21.2, 18.0], "range_without_RPBE": [3.9, 3.2, 2.7]}}}, "in_rev-vdW-DF2": {"apart": {"Ir(C2H4)2(Cp)*": "C to 1 Ir"}, "along_the_path": {"before": {"eV_against_the_top_on_the_structures_mesh": -0.37, "parting_Ir1–C20_Å": 2.09, "bonded": "C to 1 Ir (×3)"}, "top": {"eV_against_the_top_on_the_structures_mesh": 0.0, "parting_Ir1–C20_Å": 2.16, "bonded": "C to 1 Ir (×3)"}, "after": {"eV_against_the_top_on_the_structures_mesh": -2.78, "parting_Ir1–C20_Å": 3.85, "bonded": "Ir to 3 Ir; C to 1 Ir (×5)"}}, "at_the_top": {"bonds_to_the_slab_Å": {"C14–Ir(s)": [2.29], "C16–Ir(s)": [2.17], "C18–Ir(s)": [2.09]}, "own_bonds_Å": {"Ir1–C2": 2.16, "Ir1–C5": 2.13, "C2–C5": 1.41, "Ir1–C8": 2.12, "Ir1–C11": 2.11, "C8–C11": 1.42, "C14–C16": 1.5, "Ir1–C18": 2.3, "C16–C18": 1.51, "Ir1–H19": 1.89, "C18–H19": 1.17, "Ir1–C20": 2.16, "C18–C20": 1.5, "C14–C22": 1.43, "C20–C22": 1.42}, "bader_charge_e": 0.28, "bader_charges_e": {"Ir1": 0.48, "C2": -0.08, "C5": -0.09, "C8": -0.08, "C11": -0.06, "C14": -0.09, "C16": -0.06, "C18": -0.17, "C20": -0.2, "C22": -0.01}, "work_function_eV": {"the_layer_alone": 6.11, "with_it": 4.84}, "wavenumbers_cm-1": "39i 21 40 55 75 90 139 151 182 204 220 248 269 334 401 433 443 493 510 576 633 703 723 727 742 761 798 805 809 845 889 893 895 911 922 955 977 990 996 1005 1022 1054 1057 1176 1179 1191 1192 1204 1233 1319 1358 1414 1419 1428 1479 1486 2263 2844 2980 2995 3006 3006 3013 3068 3080 3086 3091 3104 3106", "to_the_nearest_spectators_Å": ["H21–O(l) 2.33", "C16–O(l) 2.65", "H7–O(l) 2.88"]}}, "notes": ["The clean face's top is no saddle.", "In RPBE the reactant lies above the free molecule at this structure, so barriers and rates from that state mean little there."], "doubts": ["The barrier to getting through the layer from the gas has no estimate here, and may be what limits this step."], "run_times": ["a search for a fragment's layers with the learned potential PET-MAD (179 atoms): 2,130 s on 16 vCPUs (AMD EPYC).", "anneals by molecular dynamics, and relaxations with a learned potential, and not DFT (158 atoms): 141 s on one shared H100.", "relaxations with a learned potential, and not DFT (158 atoms): 1 s on one shared H100.", "rev-vdW-DF2 relaxation of a slab in our DFT code, 4 runs (158 atoms): 162 to 243 s each on 16 vCPUs (AMD EPYC).", "a run of our DFT code that needed more memory, 3 runs (158 to 181 atoms): 204 to 519 s each on 16 vCPUs (AMD EPYC, Intel Xeon).", "rev-vdW-DF2 single point on a slab in our DFT code, with a search for lower electronic states, 2 runs (158 atoms): 683 to 793 s each on 32 vCPUs (AMD EPYC).", "a search for a fragment's poses with the learned potential PET-MAD (173 atoms): 1,392 s on 16 vCPUs (AMD EPYC).", "a search for a step's saddles with the learned potential PET-MAD, 2 runs (173 to 181 atoms): 3,758 to 8,293 s each on 16 vCPUs (AMD EPYC, Intel Xeon).", "a search for a fragment's poses among spectators with the learned potential PET-MAD (181 atoms): 775 s on 16 vCPUs (Intel Xeon).", "rev-vdW-DF2 search for a saddle and its ends in our DFT code, with the learned potential PET-MAD choosing the steps (181 atoms): 17,283 s on 16 vCPUs (Intel Xeon).", "r²SCAN+rVV10 single point on a slab in our DFT code, with a search for lower electronic states, 2 runs (158 to 181 atoms): 733 to 2,096 s each on 16 vCPUs (AMD EPYC, Intel Xeon).", "optB88-vdW single point on a slab in our DFT code, with a search for lower electronic states, 2 runs (158 to 181 atoms): 217 to 324 s each on 16 vCPUs (AMD EPYC).", "RPBE single point on a slab in our DFT code, with a search for lower electronic states, 2 runs (158 to 181 atoms): 166 to 344 s each on 16 vCPUs (AMD EPYC, Intel Xeon).", "rev-vdW-DF2 single point on a slab in our DFT code, with a search for lower electronic states (158 atoms): 92 s on 16 vCPUs (AMD EPYC).", "a run of our DFT code that needed more memory (181 atoms): 893 s on 32 vCPUs (AMD EPYC).", "rev-vdW-DF2 single point on a slab in our DFT code, with a search for lower electronic states (181 atoms): 1,107 s on 60 vCPUs (AMD EPYC).", "rev-vdW-DF2 force constants of an adsorbate by finite differences in our DFT code, 4 runs (181 atoms): 2,360 to 3,516 s each on 16 vCPUs (AMD EPYC, Intel Xeon)."]}